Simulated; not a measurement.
{"material": "W₂B on β-Ga₂O₃(100)", "family": "contacts to zinc oxide and gallium oxide", "design": {"semiconductor": "beta-Ga2O3", "face": "(100)", "contact": "W2B"}, "name": "W₂B on β-Ga₂O₃(100)", "semiconductor": "beta-Ga2O3", "semiconductor_face": "(100)", "contact": "W2B", "contact_structure": "relaxed from COD 1511333", "contact_space_group": "I4/mcm", "spin": "none, so any magnetic order is left out", "terminating_element": null, "segregated_element": null, "method": "Periodic cells of alternating semiconductor and contact, each with two interfaces and its own orientation of the contact, which takes the strain. The learned potential PET-MAD chose each cell's endings and arrangement. The DFT code then relaxed all but the semiconductor's middle in r²SCAN (with that build's own PAW datasets, at 540 eV). That build's own runs of the bulk crystals set its energies and levels against tables of the crystals' lattices, energies of formation and HSE06 band edges. Those tables and the comparison with measurements were made beforehand, with older builds of the DFT code. A barrier joins r²SCAN's Fermi level to the bulk's HSE06 band edges through the electrostatic potential in that middle. It and the interface energy are means of the cell's two interfaces. The interface energy is against the bulk semiconductor and the strained contact, whose strain energy is the learned potential's, at the chemical potentials given, which are in the middle of any range that is left free, and against the pure element for any added atoms. That with no reservoir has each cell at the potentials that favour it least, of those that the two crystals allow. A relaxation has settled once its forces are under 0.12 eV/Å and the next step promises under 0.03 eV, or once they are under 0.35 eV/Å and two steps have gained under 0.03 eV.", "check_against_measurements": {"summary": "This method failed its comparison with measurements on such contacts. Against published electron barriers of 28 contacts on ZnO and β-Ga₂O₃, it was 0.57 eV off (root mean square), and 0.28 eV too low on average. The difference between two contacts was 0.75 eV off, which is worse than the 0.25 eV of predicting none, as it makes barriers vary with the metal far more than measured ones do. Compounds and interface energies are unchecked. That comparison came before the search was made to favour stoichiometric faces, and a rerun of most of its cases was still worse than predicting none. The calculated gaps of ZnO and β-Ga₂O₃ are only 2.50 and 4.19 eV, against a measured 3.35 (as quoted in Allen's thesis, University of Canterbury, 2008) and 4.88 (as quoted by Mock et al., Physical Review B 96, 245205, 2017), so hole barriers are probably too low. So these values are this method's, and aren't known to be a real contact's.", "properties": {}}, "notes": ["with one cell, the barrier is that of the arrangement found, and another search could give a different one", "every interface is clean and at 0 K; the search lets the outer 3 to 4 Å of each crystal mix, which for a reactive metal can take up most or all of the contact, as that may be only 11 Å thick", "the search is short and can miss the lowest arrangement, and the barriers have no image lowering or band bending", "the k-mesh is shifted to leave out the zone's centre, so states at a band's very edge aren't sampled; a negative barrier means that the Fermi level lies in the band, and its size is rough", "in choosing the cells, any more or less O than a stoichiometric face has was priced at whichever end of the semiconductor's range of chemical potentials favours it least"], "caution": "Some of these results are doubtful; see the notes after them.", "electron_barrier_eV": 0.58, "hole_barrier_eV": 3.61, "hse06_band_gap_eV": 4.19, "interface_energy_J_per_m2": null, "interface_energy_with_no_reservoir_J_per_m2": null, "values_are": "means over the cells", "cells_without_a_result": 0, "barrier_standard_error_eV": 0.27, "barrier_standard_error_is": "from the 0.27 eV by which such a contact's cells usually scatter", "chemical_potentials_against_the_elements_eV": {"Ga": -2.61, "O": -1.74, "W": -0.2, "B": -0.4}, "cells": [{"contact_face": "(100)", "contact_strains_percent": [4.5, -4.3], "area_angstrom2": 52.9, "formula": "B18Ga50O76W40", "electron_barrier_eV": 0.58, "hole_barrier_eV": 3.61, "interface_energy_J_per_m2": null, "rough_electron_barriers_at_the_semiconductors_upper_and_lower_faces_from_the_field_in_its_middle_eV": [0.76, 0.4], "k_mesh": [6, 4, 1], "largest_force_eV_per_angstrom": 0.088, "relaxation_settled": true, "thickest_mixed_layer_angstrom": 0.0, "contact_atoms": 58, "contact_atoms_over_3.6_angstrom_from_the_semiconductors": 36, "structure_from_the_learned_potential": {"lattice_angstrom": [[0.0, 5.808, 0.0], [-9.115, 0.0, 0.0], [-0.421, 1.837, 39.464]], "species": ["W", "W", "W", "W", "B", "B", "B", "B", "W", "W", "W", "W", "W", "W", "W", "W", "O", "Ga", "Ga", "Ga", "O", "O", "O", "O", "O", "O", "O", "O", "Ga", "Ga", "O", "O", "Ga", "Ga", "Ga", "Ga", "O", "O", "O", "O", "O", "O", "Ga", "Ga", "Ga", "Ga", "Ga", "Ga", "O", "O", "O", "O", "O", "O", "O", "O", "O", "O", "O", "O", "Ga", "Ga", "Ga", "Ga", "Ga", "Ga", "O", "O", "O", "O", "O", "O", "Ga", "Ga", "Ga", "Ga", "Ga", "Ga", "O", "O", "O", "O", "O", "O", "O", "O", "O", "O", "O", "O", "Ga", "Ga", "Ga", "Ga", "Ga", "Ga", "O", "O", "O", "O", "O", "O", "Ga", "Ga", "Ga", "Ga", "Ga", "Ga", "O", "O", "O", "O", "O", "O", "O", "O", "O", "Ga", "O", "O", "O", "Ga", "Ga", "Ga", "Ga", "Ga", "O", "O", "O", "O", "O", "O", "Ga", "Ga", "Ga", "Ga", "Ga", "O", "O", "O", "O", "O", "B", "B", "W", "W", "W", "W", "W", "W", "W", "W", "B", "B", "B", "B", "W", "W", "W", "W", "W", "W", "W", "W", "B", "B", "B", "B", "W", "W", "W", "W", "W", "W", "W", "W", "B", "B", "B", "B", "W", "W", "W", "W"], "cartesian_positions_angstrom": [[-8.665, 2.637, -17.379], [-4.164, 2.617, -17.373], [-1.853, 0.622, -17.372], [-6.422, 0.696, -17.323], [-0.54, 4.599, -16.558], [-3.19, 4.539, -16.515], [-7.672, 4.564, -16.5], [-5.169, 4.535, -16.485], [-1.851, 2.743, -15.704], [-4.174, 0.629, -15.578], [-6.376, 2.756, -15.457], [-8.639, 0.662, -15.453], [-1.844, 5.435, -14.794], [-6.411, 5.374, -14.608], [-8.816, 3.717, -14.588], [-4.004, 3.663, -14.521], [-3.508, 5.611, -13.566], [-1.445, 1.756, -13.16], [-7.537, 1.538, -13.044], [-4.628, 1.292, -12.873], [-3.169, 2.724, -12.827], [-5.978, 2.72, -12.914], [-6.132, 0.011, -12.788], [-9.029, 3.017, -12.781], [-1.488, 1.608, -11.164], [-7.655, 1.612, -11.105], [-4.527, 1.536, -10.995], [-1.534, 4.258, -10.937], [-6.08, 3.102, -10.874], [-3.042, 3.052, -10.842], [-4.549, 4.233, -10.889], [-7.593, 4.259, -10.884], [0.001, 3.103, -10.787], [-1.514, 0.071, -10.052], [-7.589, 0.073, -10.019], [-4.554, -0.001, -9.934], [-0.006, 0.099, -9.019], [-3.002, 0.089, -8.991], [-6.094, 0.094, -8.98], [-6.084, 2.862, -8.953], [-3.025, 2.861, -8.934], [-0.009, 2.869, -8.909], [-4.562, 2.91, -7.889], [-7.588, 2.924, -7.867], [-1.526, 2.924, -7.846], [-0.001, 5.754, -7.047], [-3.032, 5.747, -7.035], [-6.081, 5.747, -7.031], [-4.555, 4.539, -7.059], [-7.6, 4.54, -7.023], [-1.514, 4.54, -7.007], [-4.556, 1.342, -6.898], [-7.597, 1.346, -6.892], [-1.518, 1.342, -6.884], [-3.044, 0.148, -5.068], [0.004, 0.15, -5.068], [-6.073, 0.148, -5.069], [-3.038, 2.77, -4.931], [0.0, 2.77, -4.931], [-6.076, 2.77, -4.931], [-1.519, 1.561, -4.864], [-7.596, 1.561, -4.864], [-4.557, 1.561, -4.864], [-3.038, 4.38, -4.054], [0.0, 4.38, -4.054], [-6.076, 4.38, -4.054], [-1.519, 4.423, -3.02], [-7.596, 4.423, -3.02], [-4.557, 4.423, -3.02], [-1.519, 1.426, -2.931], [-7.596, 1.426, -2.931], [-4.557, 1.426, -2.931], [0.0, 1.469, -1.897], [-6.076, 1.469, -1.897], [-3.038, 1.469, -1.897], [-1.519, 4.288, -1.087], [-7.596, 4.288, -1.087], [-4.557, 4.288, -1.087], [0.0, 3.079, -1.02], [-6.076, 3.079, -1.02], [-3.038, 3.079, -1.02], [0.0, 5.69, -0.913], [-6.076, 5.69, -0.913], [-3.038, 5.69, -0.913], [-1.519, 4.504, 0.913], [-7.596, 4.504, 0.913], [-4.557, 4.504, 0.913], [-1.519, 1.308, 1.02], [-7.596, 1.308, 1.02], [-4.557, 1.308, 1.02], [0.0, 0.099, 1.087], [-6.076, 0.099, 1.087], [-3.038, 0.099, 1.087], [-1.519, 2.918, 1.897], [-7.596, 2.918, 1.897], [-4.557, 2.918, 1.897], [0.0, 2.961, 2.931], [-6.076, 2.961, 2.931], [-3.038, 2.961, 2.931], [-0.0, 5.772, 3.02], [-6.076, 5.772, 3.02], [-3.038, 5.772, 3.02], [-7.596, 0.006, 4.054], [-4.557, 0.006, 4.054], [-1.519, 0.006, 4.054], [-0.0, 2.826, 4.864], [-6.076, 2.826, 4.864], [-3.038, 2.826, 4.864], [-7.596, 1.616, 4.931], [-4.557, 1.616, 4.931], [-1.519, 1.616, 4.931], [-7.603, 4.236, 5.065], [-4.557, 4.239, 5.051], [-1.512, 4.236, 5.065], [-6.106, 3.061, 6.894], [-3.008, 3.061, 6.894], [-0.0, 3.02, 6.907], [-4.559, 4.502, 6.957], [-0.001, 5.673, 7.004], [-2.991, 5.666, 7.046], [-6.124, 5.666, 7.046], [-7.629, 4.436, 7.054], [-1.488, 4.436, 7.054], [-3.076, 1.49, 7.912], [-6.034, 1.49, 7.911], [-9.113, 1.451, 7.908], [-4.558, 4.406, 8.858], [-4.556, 1.544, 8.935], [-7.592, 1.49, 9.005], [-1.52, 1.489, 9.008], [-7.705, 4.277, 9.048], [-1.412, 4.276, 9.048], [-6.078, 4.407, 9.781], [-3.038, 4.405, 9.782], [-0.002, 4.082, 10.334], [-7.723, 1.407, 10.899], [-1.391, 1.402, 10.903], [-6.282, 0.076, 11.009], [-2.833, 0.075, 11.012], [-9.114, 5.825, 11.11], [-5.889, 3.337, 11.263], [-3.228, 3.339, 11.266], [-5.457, 0.613, 12.09], [-3.659, 0.611, 12.092], [-9.112, 2.742, 12.723], [-4.557, 2.605, 12.719], [-6.761, 4.424, 12.77], [-2.353, 4.429, 12.77], [-9.114, 5.501, 13.507], [-6.878, 1.577, 13.701], [-2.238, 1.578, 13.701], [-4.558, 5.389, 13.837], [-1.154, 3.566, 14.595], [-7.957, 3.566, 14.596], [-3.361, 3.469, 14.627], [-5.755, 3.468, 14.628], [-4.558, 1.602, 15.548], [-0.0, 1.606, 15.489], [-6.86, 5.449, 15.56], [-2.255, 5.447, 15.558], [-6.85, 2.51, 16.491], [-2.266, 2.508, 16.488], [-4.559, 4.48, 16.495], [-0.001, 4.508, 16.461], [-1.071, 0.611, 17.405], [-5.653, 0.604, 17.415], [-3.464, 0.599, 17.414], [-8.039, 0.612, 17.408], [-2.278, 4.496, 18.338], [-6.837, 4.505, 18.339], [-4.557, 2.53, 18.356], [0.001, 2.543, 18.337], [-4.558, 5.408, 19.288], [0.0, 5.421, 19.281], [-2.276, 1.578, 19.257], [-6.838, 1.588, 19.271], [-7.899, 3.518, 20.211], [-3.367, 3.501, 20.213], [-1.19, 3.509, 20.211], [-5.77, 3.509, 20.217], [0.015, 1.63, 21.098], [-4.569, 1.602, 21.109], [-2.278, 5.425, 21.14], [-6.838, 5.445, 21.162]]}, "structure_relaxed_in_r2scan": {"lattice_angstrom": [[0.0, 5.808, 0.0], [-9.115, 0.0, 0.0], [-0.605, 1.804, 39.466]], "species": ["W", "W", "W", "W", "B", "B", "B", "B", "W", "W", "W", "W", "W", "W", "W", "W", "O", "Ga", "Ga", "Ga", "O", "O", "O", "O", "O", "O", "O", "O", "Ga", "Ga", "O", "O", "Ga", "Ga", "Ga", "Ga", "O", "O", "O", "O", "O", "O", "Ga", "Ga", "Ga", "Ga", "Ga", "Ga", "O", "O", "O", "O", "O", "O", "O", "O", "O", "O", "O", "O", "Ga", "Ga", "Ga", "Ga", "Ga", "Ga", "O", "O", "O", "O", "O", "O", "Ga", "Ga", "Ga", "Ga", "Ga", "Ga", "O", "O", "O", "O", "O", "O", "O", "O", "O", "O", "O", "O", "Ga", "Ga", "Ga", "Ga", "Ga", "Ga", "O", "O", "O", "O", "O", "O", "Ga", "Ga", "Ga", "Ga", "Ga", "Ga", "O", "O", "O", "O", "O", "O", "O", "O", "O", "Ga", "O", "O", "O", "Ga", "Ga", "Ga", "Ga", "Ga", "O", "O", "O", "O", "O", "O", "Ga", "Ga", "Ga", "Ga", "Ga", "O", "O", "O", "O", "O", "B", "B", "W", "W", "W", "W", "W", "W", "W", "W", "B", "B", "B", "B", "W", "W", "W", "W", "W", "W", "W", "W", "B", "B", "B", "B", "W", "W", "W", "W", "W", "W", "W", "W", "B", "B", "B", "B", "W", "W", "W", "W"], "cartesian_positions_angstrom": [[-8.467, 2.646, -17.373], [-4.002, 2.63, -17.398], [-1.67, 0.654, -17.33], [-6.244, 0.673, -17.349], [-0.367, 4.618, -16.544], [-2.993, 4.567, -16.542], [-7.497, 4.581, -16.511], [-4.983, 4.564, -16.495], [-1.67, 2.788, -15.726], [-4.0, 0.658, -15.546], [-6.199, 2.757, -15.493], [-8.426, 0.668, -15.443], [-1.67, 5.488, -14.73], [-6.241, 5.322, -14.609], [-8.651, 3.72, -14.586], [-3.807, 3.731, -14.557], [-3.394, 5.64, -13.566], [-1.438, 1.805, -13.198], [-7.58, 1.386, -13.012], [-4.636, 1.347, -12.918], [-3.189, 2.778, -12.812], [-6.083, 2.643, -12.806], [-6.032, -0.059, -12.779], [-9.031, 3.053, -12.78], [-1.508, 1.659, -11.095], [-7.713, 1.559, -11.056], [-4.496, 1.532, -10.989], [-1.548, 4.278, -10.894], [-6.098, 3.084, -10.907], [-3.047, 3.041, -10.839], [-4.56, 4.207, -10.828], [-7.615, 4.234, -10.815], [-0.023, 3.082, -10.801], [-1.532, 0.098, -10.042], [-7.614, 0.049, -9.977], [-4.563, 0.002, -9.953], [-0.034, 0.093, -8.971], [-3.022, 0.085, -8.963], [-6.095, 0.084, -8.957], [-6.094, 2.852, -8.943], [-3.032, 2.874, -8.899], [-0.023, 2.883, -8.884], [-4.576, 2.914, -7.897], [-7.596, 2.925, -7.878], [-1.534, 2.931, -7.838], [-0.012, 5.748, -7.04], [-3.043, 5.744, -7.037], [-6.085, 5.745, -7.032], [-4.568, 4.529, -7.011], [-7.605, 4.535, -6.992], [-1.527, 4.535, -6.953], [-4.565, 1.344, -6.874], [-7.602, 1.346, -6.87], [-1.525, 1.343, -6.856], [-3.05, 0.156, -5.041], [0.002, 0.158, -5.04], [-6.078, 0.155, -5.043], [-3.038, 2.77, -4.931], [0.0, 2.77, -4.931], [-6.076, 2.77, -4.931], [-1.519, 1.561, -4.864], [-7.596, 1.561, -4.864], [-4.557, 1.561, -4.864], [-3.038, 4.38, -4.054], [0.0, 4.38, -4.054], [-6.076, 4.38, -4.054], [-1.519, 4.423, -3.02], [-7.596, 4.423, -3.02], [-4.557, 4.423, -3.02], [-1.519, 1.426, -2.931], [-7.596, 1.426, -2.931], [-4.557, 1.426, -2.931], [0.0, 1.469, -1.897], [-6.076, 1.469, -1.897], [-3.038, 1.469, -1.897], [-1.519, 4.288, -1.087], [-7.596, 4.288, -1.087], [-4.557, 4.288, -1.087], [0.0, 3.079, -1.02], [-6.076, 3.079, -1.02], [-3.038, 3.079, -1.02], [0.0, 5.69, -0.913], [-6.076, 5.69, -0.913], [-3.038, 5.69, -0.913], [-1.519, 4.504, 0.913], [-7.596, 4.504, 0.913], [-4.557, 4.504, 0.913], [-1.519, 1.308, 1.02], [-7.596, 1.308, 1.02], [-4.557, 1.308, 1.02], [0.0, 0.099, 1.087], [-6.076, 0.099, 1.087], [-3.038, 0.099, 1.087], [-1.519, 2.918, 1.897], [-7.596, 2.918, 1.897], [-4.557, 2.918, 1.897], [0.0, 2.961, 2.931], [-6.076, 2.961, 2.931], [-3.038, 2.961, 2.931], [0.0, 5.772, 3.02], [-6.076, 5.772, 3.02], [-3.038, 5.772, 3.02], [-7.596, 0.006, 4.054], [-4.557, 0.006, 4.054], [-1.519, 0.006, 4.054], [0.0, 2.826, 4.864], [-6.076, 2.826, 4.864], [-3.038, 2.826, 4.864], [-7.596, 1.616, 4.931], [-4.557, 1.616, 4.931], [-1.519, 1.616, 4.931], [-7.603, 4.228, 5.035], [-4.557, 4.23, 5.022], [-1.511, 4.228, 5.035], [-6.099, 3.063, 6.864], [-3.014, 3.063, 6.864], [0.001, 3.021, 6.878], [-4.556, 4.5, 6.954], [0.001, 5.675, 6.977], [-2.996, 5.671, 6.99], [-6.117, 5.671, 6.99], [-7.624, 4.44, 7.057], [-1.489, 4.44, 7.058], [-3.074, 1.481, 7.896], [-6.038, 1.481, 7.896], [-9.114, 1.449, 7.908], [-4.555, 4.43, 8.849], [-4.556, 1.562, 8.903], [-7.584, 1.49, 8.97], [-1.529, 1.49, 8.97], [-7.687, 4.276, 9.009], [-1.426, 4.275, 9.011], [-6.076, 4.369, 9.788], [-3.036, 4.37, 9.79], [0.002, 4.075, 10.333], [-7.716, 1.392, 10.904], [-1.395, 1.392, 10.904], [-6.29, 0.049, 10.996], [-2.822, 0.052, 10.998], [-9.114, 5.847, 10.996], [-5.911, 3.324, 11.265], [-3.202, 3.328, 11.27], [-5.454, 0.566, 12.066], [-3.661, 0.566, 12.067], [-9.115, 2.699, 12.725], [-4.559, 2.558, 12.739], [-6.759, 4.422, 12.8], [-2.354, 4.43, 12.803], [-9.11, 5.506, 13.546], [-6.851, 1.573, 13.686], [-2.264, 1.58, 13.687], [-4.558, 5.404, 13.835], [-1.002, 3.584, 14.592], [-8.112, 3.583, 14.591], [-3.532, 3.434, 14.628], [-5.58, 3.434, 14.627], [-4.555, 1.543, 15.605], [-0.003, 1.564, 15.56], [-6.859, 5.393, 15.516], [-2.255, 5.392, 15.513], [-6.844, 2.536, 16.423], [-2.268, 2.542, 16.425], [-4.554, 4.521, 16.517], [0.001, 4.534, 16.49], [-1.265, 0.601, 17.411], [-5.854, 0.592, 17.407], [-3.268, 0.593, 17.408], [-7.848, 0.601, 17.411], [-2.274, 4.454, 18.384], [-6.84, 4.455, 18.381], [-4.561, 2.462, 18.325], [-0.005, 2.508, 18.332], [-4.558, 5.412, 19.246], [-0.008, 5.426, 19.24], [-2.271, 1.61, 19.285], [-6.841, 1.606, 19.29], [-7.993, 3.511, 20.215], [-3.461, 3.508, 20.223], [-1.106, 3.52, 20.232], [-5.683, 3.503, 20.208], [-0.0, 1.609, 21.091], [-4.564, 1.588, 21.104], [-2.286, 5.424, 21.163], [-6.847, 5.444, 21.146]]}}], "notes_on_the_results": {"why_null": "Values of interface_energy_J_per_m2 and interface_energy_with_no_reservoir_J_per_m2 that aren't known to be sound are left out.", "notes": ["the search could add or remove atoms at the chemical potentials given, as if from a reservoir", "the valence edge is the highest level on the k-mesh, without spin–orbit coupling, so the gap and the hole barrier may be a little over this method's converged values"]}, "run_times": ["structure search with the learned potential PET-MAD (184 atoms): 952 s on 16 vCPUs (AMD EPYC).", "r²SCAN relaxation of a contact's cell (184 atoms): 426 s on 16 vCPUs (Intel Xeon).", "r²SCAN single point of a contact's cell (184 atoms): 138 s on 32 vCPUs (Intel Xeon).", "r²SCAN single point of the bulk semiconductor in the DFT code (10 atoms): 6 s on 16 vCPUs (AMD EPYC).", "r²SCAN single points of the bulk references in the DFT code, 6 runs (1 to 12 atoms): 5 to 39 s each on 8 vCPUs (AMD EPYC, Intel Xeon)."]}